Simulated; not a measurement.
{"formula": "SbOF", "space_group": "Pnma", "property": "point defect", "of": {"defect": "interstitial O"}, "method": {"name": "r²SCAN+rVV10 supercell at one k-point, searched from several starting structures in PBEsol, corrected for its size, and set against HSE06's band edges", "program": "VASP 6.6.1, with our DFT code for the band edges and the permittivity, and pydefect 0.10.1 for the correction", "known_error": "This sort of defect wasn't checked systematically, but donors' levels deeper than 0.1 eV were 0.4 eV from measured ones on average, and anion vacancies' 0.6 eV; formation energies were 0.5 eV off for Schottky and Frenkel pairs, nearly all in halides, and a like calculation of neutral oxygen vacancies was 0.8 eV off."}, "notes": ["Charges from 0 to −2 were calculated, in a supercell of 48 atoms whose images lie 9.8 Å apart. There, at one mean-value k-point, away from Γ, VASP relaxed twelve defect structures with PBEsol, and then, with r²SCAN+rVV10, the best at each charge that the defect held. A relaxation stops, often at its first step in the second functional, once it is predicted to gain under 4 meV more in the first or 8 meV in the second, and that gain is counted. One that runs out of steps may have up to 50 meV left. The size correction (after Kumagai and Oba) uses a static permittivity of 7 to 44 by axis.", "Each charge's spin was chosen in PBEsol, at a k-point that splits degenerate levels, so a higher one may be the true one. Only its likeliest places were calculated, so a lower one may have been missed. Only the nearest neighbours are listed, so longer bonds may be left out.", "The remaining notes are on the crystal's structure and ground state.", "The gap in r²SCAN+rVV10 is typically 20 to 30% too narrow, by our tests."], "caution": "Some of these results are doubtful; see the notes after them.", "structure": {"cell": {"a": 8.861, "b": 4.074, "c": 5.36}, "sites": [["Sb", "4c", 0.0718, 0.25, 0.2188], ["O", "4c", 0.4426, 0.25, 0.5891], ["F", "4c", 0.2666, 0.25, 0.0428]], "relaxed_in": "r²SCAN+rVV10", "starting_structure": "a measured one from the Crystallography Open Database"}, "values": {"stable_charges": null, "transition_levels": null, "formation_energy_with_fermi_level_at_valence_band_top_eV": null, "formation_energy_with_fermi_level_in_mid_gap_eV": null}, "ground_state": {"method": "r²SCAN+rVV10", "program": "our DFT code", "energy_above_hull_meV_per_atom": 0, "magnetic_order": "none"}, "notes_on_the_results": {"notes": ["The band edges are HSE06's, by our DFT code, 4.2 eV apart. Aligned by the mean electrostatic potential, HSE06's valence-band top lies 0.38 eV below r²SCAN+rVV10's, and its conduction-band bottom 0.31 eV above r²SCAN+rVV10's, whose gap is 3.50 eV with the supercell's settings. These values leave out spin–orbit coupling, which narrows the ground state's gap by 0.03 eV. Unless it is said below, a deep level stays put while those edges move, so its depth changes by that edge's shift.", "The defect's levels aren't settled, since at a charge of −2 the whole cell rearranged. Started from the same rearrangement, the perfect supercell gains nothing that matters in PBEsol, so the rearrangement is the defect's own, and reaches too far for this cell.", "The study goes on without counting those runs of the defect, so none of the numbers below is settled. That leaves no calculated state at a charge of −2, though one there may be stable. It may lie far lower, so any formation energy below may be far too high, and any charge beyond those that were calculated is a guess. As the Fermi level rises through the gap, the defect's charge goes from 0 to −1. (0/−1) lies 2.65 eV above the valence-band top and 1.53 eV below the conduction-band bottom.", "At a charge of −1, with one unpaired electron and 69% of the atoms' spin on one Sb, one O and one F, it has 3 Sb at 1.96 to 2.36 Å. At a charge of 0, it has 1 Sb at 1.84 Å.", "Formation energy, not settled: 1.75 eV with the Fermi level in mid-gap (1.75 eV at the valence-band top and 0.21 eV at the conduction-band bottom), under the conditions of growth that favour the defect most, with a chemical potential, counted from the element at 0 K, of −2.05 eV for O, in equilibrium with solid Sb₃O₂F₅ from the Materials Project and solid SbO₂ from the Materials Project. Under the conditions that favour it least, it costs 0.41 eV more.", "At a charge of −1 the defect can capture a hole from the valence-band top, which frees 2.65 eV. Its luminescence isn't settled, since its levels aren't, so these numbers are only for information. The atoms then move, by 5.8 amu^½ Å in mass-weighted distance, and give 1.71 eV to phonons, so the emission peaks at 0.94 eV. Of that relaxation, 0.39 eV is the correction for the cell's size, mostly for the ions' polarisation beyond it. The motion and its forces are only those within the cell. By the forces that set off that motion, the phonons' mean energy is 47 meV, and so the Huang–Rhys factor is 36. That makes the band 0.67 eV wide at half its height in the cold, and 0.79 eV at 300 K. The two states' parabolas cross 0.13 eV up, which is the classical barrier to capture without light. Any error in HSE06's gap passes into these energies.", "No run was made at a positive charge, since the search stops where PBEsol shows no level of the defect's own for more holes, so such a state isn't ruled out.", "These further numbers aren't settled. A state at a charge of −2 isn't counted, since the whole cell rearranged. If it is counted, then by r²SCAN+rVV10's own states, at 0, −1 and −2, (0/−2) lies 1.91 eV above the valence-band top. The formation energy in mid-gap is then 1.39 eV, under the conditions of growth that favour the defect most."]}, "run_times": {"this_property": ["Our DFT code, r²SCAN single point, 2 runs (12 atoms): 7 s (48 k-points) and 9 s (180 k-points) on 4 vCPUs (AMD EPYC).", "Our DFT code, r²SCAN single point with band energies, 4 runs (12 atoms): from 9 s (48 k-points, bands at 6 k-points) to 19 s (48 k-points, bands at 84 k-points) on 4 vCPUs (AMD EPYC), summing to 52 s.", "Our DFT code, HSE06 single point with band energies (12 atoms, 32 k-points, bands at 3 k-points): 36 s on 16 vCPUs (AMD EPYC).", "Our DFT code, r²SCAN DFPT Γ-point phonons, permittivity and Born charges with their ground state (12 atoms, 48 k-points, further k-points of its own for the field's response): 24 s on 16 vCPUs (AMD EPYC).", "pydefect, finite-size charge corrections, 7 runs: 2 s each on 4 vCPUs, summing to 14 s.", "Its runs, timed or not, include those on the perfect crystal, and any on an element, but not those behind its hull of competing phases."]}}